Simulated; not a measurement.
{"formula": "NaTl4In3Br8", "space_group": "R-3m", "property": "relaxed structure and formation energy", "method": {"name": "r²SCAN+rVV10", "program": "our DFT code"}, "notes": ["A learned potential took the relaxation's first steps, and DFT finished it. No distortion of lower symmetry was looked for, except any that an order of spins or orbitals brings, so the crystal may be unstable against one.", "The values with spin–orbit coupling rest on a further run, with no atom moved. All the others leave it out. In our tests on six compounds, our DFT code and VASP differed by 0.01 eV per atom on average in the coupling's effect on the formation energy.", "The hull is built from a list of measured and predicted phases of these elements, in the same method. Most of those were relaxed by a learned potential and then loosely by DFT, which in a few left the potential's cell as it was.", "Without spin–orbit coupling, which lowers free atoms of Tl, Pb, Bi and Po, the cohesive energy is too high.", "A label such as Tl1 counts that element's sites, in the structure's order.", "The formation energy is relative to bcc Na, hcp Tl, fcc In and solid Br₂.", "Our list of phases has no other structure of this formula, so none was compared.", "Without spin–orbit coupling, the gap in r²SCAN+rVV10 of a halide of Tl or Pb is typically about 10% too narrow.", "With spin–orbit coupling a gap in r²SCAN+rVV10 is usually too narrow, so it needn't be nearer the real one than the gap without."], "caution": "Some of these results are doubtful; see the notes after them.", "values": {"formation_energy_eV_per_atom": -0.924, "energy_above_hull_meV_per_atom": 56, "cohesive_energy_eV_per_atom": 2.82, "band_gap_eV": 1.58, "density_g_per_cm3": 5.48, "volume_Å3_per_atom": 34.52, "magnetic_order": "none", "formation_energy_with_spin_orbit_eV_per_atom": -0.878, "band_gap_with_spin_orbit_eV": 1.46, "dimensions_of_bonding": 3, "is_polar": false, "nearest_neighbours_Å": {"Na–Br": 3.09, "In–Br": 3.24, "Tl–Br": 3.27}, "neighbours": {"Na": "6 Br at 3.09 Å [NaBr₆ octahedron]", "Tl1": "6 Br at 3.42 Å [TlBr₆ octahedron]", "Tl2": "6 Br at 3.27 Å [TlBr₆ octahedron, angles 85 to 95°]", "In": "6 Br (2 at 3.24 and 4 at 3.25 Å) [InBr₆ octahedron, angles 84 to 96°]", "Br1": "3 In at 3.24 Å and 3 Tl at 3.27 Å", "Br2": "1 Na at 3.09 Å, 2 In at 3.25 Å and 3 Tl (2 at 3.27 and 1 at 3.42 Å)"}, "lowest_mixture_of_other_formulas": [{"formula": "TlBr", "space_group": "Pm-3m", "share_of_atoms": 0.5, "formation_energy_eV_per_atom": -0.954, "structure_is_from": "the Materials Project"}, {"formula": "InBr", "space_group": "Cmcm", "share_of_atoms": 0.375, "formation_energy_eV_per_atom": -0.741, "structure_is_from": "the Materials Project"}, {"formula": "NaBr", "space_group": "Fm-3m", "share_of_atoms": 0.125, "formation_energy_eV_per_atom": -1.8, "structure_is_from": "the Materials Project"}], "energy_above_that_mixture_meV_per_atom": 56}, "structure": {"cell": {"a": 9.23, "c": 22.459}, "sites": [["Na", "3a", 0, 0, 0], ["Tl", "3b", 0, 0, 0.5], ["Tl", "9d", 0.5, 0, 0.5], ["In", "9e", 0.5, 0, 0], ["Br", "6c", 0, 0, 0.251], ["Br", "18h", 0.1589, 0.8411, 0.0786]], "relaxed_in": "r²SCAN+rVV10", "before_relaxation": {"source": "a calculated one from the Alexandria database", "space_group": "R-3m", "cell": {"a": 9.399, "c": 22.984}, "sites": [["Na", "3a", 0, 0, 0], ["Tl", "3b", 0, 0, 0.5], ["Tl", "9d", 0.5, 0, 0.5], ["In", "9e", 0.5, 0, 0], ["Br", "6c", 0, 0, 0.2511], ["Br", "18h", 0.16, 0.84, 0.0789]]}}, "notes_on_the_results": {"notes": ["Through its 6 Br, Na shares edges with 6 Tl and 6 In, and corners with 6 Tl. Through its 6 Br, Tl1 shares edges with 6 Tl and 6 In, and corners with 6 Na. Through its 6 Br, Tl2 shares edges with 2 Na, 6 Tl and 4 In, and corners with 6 In. Through its 6 Br, In shares edges with 2 Na, 6 Tl and 4 In, and corners with 6 Tl.", "No moments survive from a start with parallel spins.", "Whether the band gap is direct is left open, since the calculated cell is nearly 4 copies of a smaller one, whose bands it folds together."], "on_the_method": {"known_error": "On compounds with a large volume per atom in our tests, it missed measured formation enthalpies by 0.06 eV per atom and volumes by 1.7% on average. Its competing phases and elements may have used any of our builds. Put on one zero, their energies agreed within 0.13 meV per atom in nine of ten, but about one magnetic run in fifty ended in another state."}}, "run_times": {"relaxation_and_ground_state": ["The learned potential PET-MAD, first guess at the structure, which DFT may not use (16 atoms): 16 s on 4 vCPUs (AMD EPYC).", "Our DFT code, r²SCAN+rVV10 single point, 2 runs (16 atoms, 16 k-points): 9 s and 15 s (spin-polarised) on 4 vCPUs (Intel Xeon).", "Our DFT code, r²SCAN+rVV10 relaxation (16 atoms, 16 k-points, 6 steps): 19 s on 4 vCPUs (Intel Xeon).", "Our DFT code, r²SCAN+rVV10 relaxation (16 atoms, 4×4×4 k-mesh, 3 steps): 19 s on 16 vCPUs (Intel Xeon).", "Our DFT code, r²SCAN+rVV10 single point with band energies (16 atoms, 16 k-points, bands at 30 k-points): 14 s on 16 vCPUs (Intel Xeon).", "Our DFT code, r²SCAN+rVV10 single point with band energies (16 atoms, 16 k-points, bands at 3 k-points): 11 s on 4 vCPUs (Intel Xeon).", "Our DFT code, r²SCAN+rVV10+SOC single point with band energies, 2 runs (16 atoms, 16 k-points): 19 s (bands at 7 k-points) and 23 s (with a search for the band edges over many further k-points) on 16 vCPUs (Intel Xeon).", "Together these used 25 vCPU-minutes."]}}